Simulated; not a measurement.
{"fragment": "CHC(O)CCHC", "formula": "C5H2O", "face": "Ir(100)", "about": "Part of a network of reactions for the thermal atomic layer deposition of Ir on itself. The slab was cut from the crystal at rev-vdW-DF2's lattice (a = 3.859 Å), and is 7.7 Å thick, with its lowest 60% of atoms held. In rev-vdW-DF2 its surface energy is 22% above that of the lowest face that was tried, (111). In rev-vdW-DF2's tests of this slab with Cl, CO and an adatom, a finer k-mesh than the energies' moved an energy of adsorption by up to 0.009 eV (0.5%), a wider cell (where the site was the same) by 0.02 eV (0.9%), and more held layers by 0.06 eV (3.3%), where the percentages are of those energies' mean size. This face is as it was cut. A real clean Ir(100) takes on a denser, nearly hexagonal top layer, which many adsorbates undo, and which wasn't calculated.", "method": "Plane-wave PAW DFT. rev-vdW-DF2 made the structures and vibrations, from starts that learned potentials proposed, and r²SCAN+rVV10, optB88-vdW and RPBE are single points on those structures. optB88-vdW is close kin to rev-vdW-DF2, so their agreement shows little, and RPBE has no dispersion, so it binds large fragments too weakly. A star marks what is adsorbed. Each fragment is alone in its cell on a clean face, where a film that grows is crowded and rough. Energies are electronic, with no zero-point energy unless they say so. The slab is Ir80, with its lowest 48 atoms held, in a cell of 1.19 nm² by 25 Å, with a dipole correction. Its k-mesh is 2×2 shifted for structures and 3×3 shifted for energies, which are extrapolated from a Gaussian smearing of 0.2 eV. Each energy had a search for lower electronic states. rev-vdW-DF2's also tested for a magnet, and the other methods have spin only where it found one. Free molecules and solids were relaxed in rev-vdW-DF2 too, in cells and meshes of their own, and each method has one cutoff for them and the slab. Atoms count as bonded within 1.22 times the sum of their covalent radii plus 0.1 Å, and hollows of different stacking aren't told apart. Wavenumbers are with the slab held still, so by the reduced mass the stretch of a bond to one of its atoms is too low, by up to about half where that atom is much the lighter.", "search": "The learned potential PET-MAD relaxed 112 starts, which were made by docking it at random sites. It then tried 96 changes to the lowest. Another learned potential relaxed 144 more starts. DFT relaxed 2 of the proposed structures.", "known_errors": ["Against 9 binding energies of H, O and small molecules on Ru, Rh and Ir, derived from measurements, the mean absolute error was 0.33 eV (29% of the mean size) in rev-vdW-DF2, 0.49 (43%) in r²SCAN+rVV10, 0.33 (29%) in optB88-vdW and 0.29 (25%) in RPBE. In rev-vdW-DF2, all of them were too strong. RPBE's error is mostly that of NH₃ and two alkanes, which it binds too weakly or not at all. In rev-vdW-DF2, 7 differences between them of over 0.2 eV (0.61 on average) were 25% off, and 100% had the right sign. So rev-vdW-DF2 missed our pass mark (0.2 eV and 25%, with differences under 50% off and 85% right in sign). Trends between faces are barely tested. No measured case had a halogen, a precursor or a large ligand, or was on Mo or a compound.", "A random 75 early fragments were searched again, about three times as hard and from another seed. In rev-vdW-DF2 that found a state over 0.1 eV lower (3% of a mean formation energy) in 6 of them, by at most 0.8 eV. The larger ones among them had had about 50 to 65 starts on PET-MAD, where later ones have 112."], "first_starts_that_became_something_else_on_PET-MAD": {"cyclo[C(CHC)C(O)CH]*": 8, "CCHCC(C)O* + H*": 6, "cyclo[C(O)CCH(C)CH]*": 2, "CHCCC(CH)O*": 1, "others": 7}, "formation_energy_eV": {"reaction": "5 CH4(g) + H2O(g) → CHC(O)CCHC* + 10 H2(g)", "rev-vdW-DF2": 5.0, "r²SCAN+rVV10": 5.53, "optB88-vdW": 5.06, "RPBE": 6.84, "range": "1.84 eV, 33% of their mean size (0.53 eV without RPBE)", "signs": "agree"}, "in_rev-vdW-DF2": {"bonded": "C to 2 Ir (×3); C to 1 Ir", "bonds_to_the_slab_Å": {"C1–Ir(s)": [1.93, 1.94], "C2–Ir(s)": [2.4], "C4–Ir(s)": [2.04, 2.15], "C6–Ir(s)": [2.08, 2.09]}, "own_bonds_Å": {"C1–C2": 1.44, "C2–H3": 1.1, "C2–C4": 1.42, "C4–C5": 1.51, "C5–C6": 1.49, "C6–H7": 1.1, "C5–O8": 1.22}, "bader_charge_e": -0.74, "bader_charges_e": {"C1": -0.3, "C2": -0.04, "H3": 0.12, "C4": -0.24, "C5": 0.99, "C6": -0.28, "H7": 0.07, "O8": -1.05}, "work_function_eV": {"clean": 5.81, "with_it": 5.94}, "d_band_centre_of_the_bonded_atoms_when_clean_eV": -2.02, "largest_move_of_a_slab_atom_Å": 0.14, "wavenumbers_cm-1": "64 143 256 300 332 343 403 458 483 589 602 672 696 813 831 905 1061 1125 1142 1198 1320 1639 3002 3052", "poses_and_their_eV_above_it_on_the_structures_mesh": [["C to 2 Ir (×3); C to 1 Ir", 0.0], ["C to 2 Ir (×3); C to 1 Ir", 0.49]], "structure_Å": "C1 0.00 0.00 1.33; C2 -0.40 1.18 2.05; H3 -1.04 1.12 2.94; C4 0.17 2.40 1.60; C5 0.04 3.66 2.42; C6 0.08 4.93 1.63; H7 0.07 5.81 2.29; O8 -0.09 3.62 3.63; Ir(s) -1.37 -0.58 0.08; Ir(s) 1.43 -0.51 0.13; Ir(s) -1.37 2.22 0.13; Ir(s) 1.49 2.25 0.05; Ir(s) -1.30 4.96 0.06; Ir(s) 1.43 4.97 0.05"}, "run_times": ["a search for a fragment's poses with the learned potential PET-MAD (88 atoms): 873 s on 16 vCPUs (Intel Xeon).", "relaxations with a learned potential, and not DFT (88 atoms): 23 s on one shared H100.", "rev-vdW-DF2 relaxation of a slab, 3 runs (80 to 88 atoms): 58 to 153 s each on 16 vCPUs (AMD EPYC, Intel Xeon).", "rev-vdW-DF2 single point on a slab, with a search for lower electronic states, 3 runs (80 to 88 atoms): 29 to 641 s each on 16 vCPUs (AMD EPYC).", "r²SCAN+rVV10 single point on a slab, with a search for lower electronic states, 2 runs (80 to 88 atoms): 193 to 262 s each on 16 vCPUs (AMD EPYC).", "optB88-vdW single point on a slab, with a search for lower electronic states, 2 runs (80 to 88 atoms): 49 to 73 s each on 16 vCPUs (AMD EPYC).", "RPBE single point on a slab, with a search for lower electronic states, 2 runs (80 to 88 atoms): 55 to 56 s each on 16 vCPUs (AMD EPYC).", "rev-vdW-DF2 force constants of an adsorbate by finite differences in the DFT code, 2 runs (88 atoms): 627 to 638 s each on 16 vCPUs (Intel Xeon)."]}